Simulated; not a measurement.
{"material": "P-6m2 TaN(10-10) on P2₁/m TaSe₃(001)", "family": "joints between two conductors", "design": {"substrate": "TaSe3", "film": "TaN P-6m2", "fit": 1}, "method": "One abrupt interface between two stoichiometric slabs in vacuum, at 0 K, with the film strained to the substrate. Indices are on the axes of each space group's standard setting. Each crystal was relaxed beforehand in r²SCAN+rVV10 in VASP. The learned potential PET-MAD ranked its faces and endings, and with D3 chose the arrangement, and but for magnetic metals and some other magnets set the film's thinning and inner displacements and each slab's far face, which DFT holds as they are. r²SCAN+rVV10 in our DFT code (PAW, 480 eV, dipole correction) relaxed up to 6 Å on each side of the interface, and the same atoms of each slab alone, for up to three pairs of endings. The values are those of the pair with the highest work of separation less the cost of its two cuts, which is the potential's less what the bare slabs gain in DFT.", "check_against_measurements": {"summary": "The works were compared with published values for 30 pairs. The 6 pairs of solid elements, whose values rest on estimated surface energies, were 0.27 J/m² off (root mean square), but the 24 of a metal on a carbide, nitride or boride, mostly measured as liquid drops and then raised by 28% (the median by which the solid metals' calculated surface energies exceed their liquids' measured surface tensions), were 1.3 J/m² too high on average, and their differences hardly beat predicting none (1.15 against 1.26 J/m²). The work functions of 41 faces, nearly all of elements, were 0.31 eV off, and 0.11 eV too low on average. Works between other compounds, and the distance, are unchecked. About a fifth of the library was added after this comparison: most of its magnets, ordered alloys and semimetals, every crystal of over 24 atoms, and those with Pr, Nd or a noble gas.", "properties": {"work of separation": {"bar": "missed, with an error in a change of 1.18 J/m², against a bar of 0.45 and 1.44 for predicting no change", "least_change_taken_as_resolved": "1.45 J/m²"}, "contact potential": {"bar": "missed, with an error in a change of 0.41 eV, against a bar of 0.30 and 0.82 for predicting no change", "least_change_taken_as_resolved": "0.45 eV"}}}, "warnings": ["Nothing tests how far the two crystals would react in time, or whether this interface could be grown. Other faces, endings or oxygen contents can give very different values."], "substrate": {"formula": "TaSe3", "space_group": "P2_1/m", "lattice_lengths_A": [9.876, 3.516, 10.539], "face": "(001)", "cells_in_the_ending": 1, "outer_planes_before_relaxing": "Se, Se₂ at 0.6 Å, Ta at 1.1 Å, Ta at 2.5 Å", "on_the_relaxed_bare_face": "each element's outermost atom lies at a depth of 0.0 Å for Se and 1.4 Å for Ta", "bare_work_function_eV": 5.6}, "film": {"formula": "TaN", "space_group": "P-6m2", "lattice_lengths_A": [2.931, 2.931, 2.881], "face": "(10-10)", "cells_in_the_ending": 1, "outer_planes_before_relaxing": "N, Ta at 0.8 Å, N at 2.5 Å", "on_the_relaxed_bare_face": "each element's outermost atom lies at a depth of 0.0 Å for N and 0.6 Å for Ta", "note": "The lattice lengths are the unstrained crystal's, and the bare levels the strained film's.", "bare_work_function_eV": 5.37}, "fit": "12 cells of TaN(10-10) on 3 of TaSe₃(001), with [2-42-9] along [1-10], in 104.2 Å² and 216 atoms; the film is strained by +3.5% and −0.6% in the plane and −0.6% along its normal", "values": {"work_of_separation_J_per_m2": 0.41, "shortest_distance_across_A": 2.94, "contact_potential_eV": -0.23}, "standard_errors": {}, "definitions": {"work_of_separation_J_per_m2": "The energy to part the interface into two relaxed slabs, with the film still strained.", "shortest_distance_across_A": "The shortest distance between an atom of the substrate and one of the film.", "contact_potential_eV": "The film's work function less the substrate's, on the bare faces that join."}, "search": ["the learned potential PET-MAD, with D3's dispersion, relaxed 32 placings, and has a work of separation of 0.46 J/m² for this one", "TaSe₃ ends, before relaxing and in one cell of its face, in Se, Se₂ at 0.6 Å, Ta at 1.1 Å, Ta at 2.5 Å", "TaN ends, before relaxing and in one cell of its face, in N, Ta at 0.8 Å, N at 2.5 Å"], "other_endings": [], "bonding": "shortest distance across 2.94 Å (N–Se, the film's atom first); contacts within 1.17 times their covalent radii and 0.7 Å of both atoms' shortest: Ta–Se 2.9 per nm² at 3.04–3.39 Å", "structure": {"cell_A": [[3.516, 9.876, 0.0], [-10.548, 0.0, 0.0], [0.0, 0.0, 46.08]], "symbols": "Se Se Se Ta Ta Se Se Se Se Se Se Ta Ta Se Se Se Se Se Se Ta Ta Se Se Se Se Se Se Ta Ta Se Se Se Se Se Se Ta Ta Se Se Se Se Se Se Ta Ta Se Se Se Se Se Se Ta Ta Se Se Se Se Se Se Ta Ta Se Se Se Se Se Se Ta Ta Se Se Se Se Se Se Ta Ta Se Se Se Se Se Se Ta Ta Se Se Se Se Se Se Ta Ta Se Se Se Ta N Ta N Ta N Ta N Ta N Ta N Ta N Ta N Ta N Ta N Ta N Ta N Ta N Ta N Ta N Ta N Ta N Ta N Ta N Ta N Ta N Ta N Ta N Ta N Ta N Ta N Ta N Ta N Ta N Ta N Ta N Ta N Ta N Ta N Ta N Ta N Ta N Ta N Ta N Ta N Ta N Ta N Ta N Ta N Ta N Ta N Ta N Ta N Ta N Ta N Ta N Ta N Ta N Ta N Ta N Ta N Ta N Ta N Ta N Ta N", "substrate_atoms": 96, "positions_from_the_learned_potential_A": [[-4.4, 9.42, 7.07], [-4.4, 6.3, 7.76], [-6.16, 3.51, 8.01], [-6.16, 8.17, 8.47], [-4.4, 4.4, 9.75], [-4.4, 9.16, 10.15], [-6.15, 2.49, 10.29], [-6.15, 6.25, 10.46], [-4.39, 4.48, 12.5], [-4.39, 8.24, 12.6], [-6.15, 1.61, 12.87], [-6.15, 6.35, 13.2], [-4.39, 2.58, 14.58], [-4.39, 7.17, 14.94], [-6.15, 4.47, 15.19], [-6.15, 0.93, 15.67], [-4.39, 2.91, 17.39], [-4.39, 9.25, 17.86], [-6.15, 6.55, 18.11], [-6.15, 1.26, 18.47], [-4.39, 7.37, 19.86], [-4.39, 2.24, 20.18], [-6.15, 5.48, 20.45], [-6.15, 9.24, 20.55], [-4.4, 7.48, 22.57], [-4.39, 1.33, 22.77], [-6.19, 4.53, 22.83], [-6.16, 9.29, 23.34], [-4.45, 5.54, 24.47], [-4.39, 0.35, 25.07], [-6.17, 7.33, 25.3], [-6.19, 4.0, 25.7], [-0.88, 9.42, 7.07], [-0.88, 6.3, 7.76], [-2.64, 3.51, 8.01], [-2.64, 8.17, 8.47], [-0.88, 4.4, 9.75], [-0.88, 9.16, 10.15], [-2.63, 2.49, 10.29], [-2.64, 6.25, 10.46], [-0.88, 4.48, 12.5], [-0.88, 8.24, 12.6], [-2.64, 1.61, 12.87], [-2.64, 6.35, 13.2], [-0.88, 2.58, 14.58], [-0.88, 7.17, 14.94], [-2.64, 4.47, 15.19], [-2.64, 0.93, 15.67], [-0.88, 2.91, 17.39], [-0.88, 9.25, 17.86], [-2.64, 6.55, 18.11], [-2.64, 1.26, 18.47], [-0.88, 7.37, 19.86], [-0.88, 2.24, 20.18], [-2.64, 5.48, 20.45], [-2.64, 9.24, 20.55], [-0.88, 7.48, 22.6], [-0.87, 1.33, 22.77], [-2.64, 4.54, 22.89], [-2.64, 9.31, 23.33], [-0.92, 5.57, 24.55], [-0.87, 0.35, 25.07], [-2.67, 7.41, 25.25], [-2.8, 4.31, 25.93], [2.63, 9.42, 7.07], [-7.92, 6.3, 7.76], [0.88, 3.51, 8.01], [0.88, 8.17, 8.47], [-7.91, 4.4, 9.75], [2.64, 9.16, 10.15], [0.88, 2.49, 10.29], [0.88, 6.25, 10.46], [-7.91, 4.48, 12.5], [2.64, 8.24, 12.6], [-9.67, 1.61, 12.87], [0.88, 6.35, 13.2], [-7.91, 2.58, 14.58], [-7.91, 7.17, 14.94], [0.88, 4.47, 15.19], [-9.67, 0.93, 15.67], [-7.91, 2.91, 17.39], [2.64, 9.25, 17.86], [0.88, 6.55, 18.11], [-9.67, 1.26, 18.47], [-7.91, 7.37, 19.86], [-7.91, 2.24, 20.18], [0.88, 5.48, 20.45], [0.88, 9.24, 20.55], [2.63, 7.45, 22.6], [-7.92, 1.33, 22.78], [0.84, 4.55, 22.9], [0.89, 9.29, 23.34], [-7.94, 5.49, 24.54], [-7.92, 0.37, 25.06], [0.88, 7.38, 25.33], [0.77, 4.14, 25.88], [-3.44, 4.86, 39.01], [-3.74, 2.8, 38.22], [-2.56, 3.62, 36.53], [-2.86, 1.56, 35.69], [-3.44, 4.85, 34.01], [-3.74, 2.8, 33.18], [-2.56, 3.62, 31.48], [-2.85, 1.56, 30.67], [-1.68, 2.37, 28.92], [-3.74, 2.76, 28.33], [-4.03, 0.74, 39.01], [-0.81, 8.56, 38.22], [0.37, 9.38, 36.53], [0.07, 7.32, 35.69], [-4.03, 0.74, 34.01], [-0.81, 8.56, 33.18], [0.37, 9.38, 31.49], [0.07, 7.32, 30.68], [1.25, 8.15, 28.88], [-0.81, 8.55, 28.31], [-5.79, 3.21, 39.01], [-6.08, 1.15, 38.22], [-4.91, 1.97, 36.53], [-1.69, 9.79, 35.69], [-5.79, 3.21, 34.01], [-6.08, 1.15, 33.18], [-4.9, 1.97, 31.48], [-1.69, 9.79, 30.66], [-4.03, 0.74, 28.88], [-6.08, 1.14, 28.3], [-7.54, 5.68, 39.01], [-7.84, 3.62, 38.22], [-6.67, 4.44, 36.53], [-6.96, 2.39, 35.69], [-7.55, 5.68, 34.01], [-7.84, 3.62, 33.18], [-6.66, 4.43, 31.48], [-6.95, 2.38, 30.66], [-5.79, 3.22, 28.85], [-7.83, 3.62, 28.34], [-1.1, 6.51, 39.01], [-1.4, 4.45, 38.22], [-0.22, 5.27, 36.53], [-0.52, 3.21, 35.69], [-1.1, 6.5, 34.01], [-1.39, 4.44, 33.18], [-0.21, 5.25, 31.49], [-0.51, 3.2, 30.68], [0.67, 4.04, 28.8], [-1.36, 4.44, 28.37], [-2.86, 8.97, 39.01], [-3.15, 6.92, 38.22], [-1.98, 7.74, 36.53], [-2.27, 5.68, 35.69], [-2.86, 8.97, 34.01], [-3.15, 6.91, 33.18], [-1.98, 7.73, 31.49], [-2.27, 5.67, 30.67], [-1.09, 6.52, 28.94], [-3.14, 6.92, 28.33], [-8.13, 1.57, 39.01], [-4.91, 9.38, 38.22], [-7.25, 0.33, 36.53], [-4.03, 8.15, 35.69], [-8.13, 1.56, 34.01], [-4.91, 9.38, 33.18], [-7.25, 0.33, 31.49], [-4.03, 8.14, 30.66], [-2.85, 8.97, 28.89], [-4.91, 9.38, 28.31], [0.66, 4.04, 39.01], [0.36, 1.98, 38.22], [-9.01, 2.8, 36.53], [-9.31, 0.74, 35.69], [0.66, 4.03, 34.01], [0.37, 1.97, 33.18], [-9.01, 2.8, 31.48], [-9.3, 0.73, 30.67], [-8.12, 1.56, 28.9], [0.37, 1.95, 28.32], [-5.2, 7.33, 39.01], [-5.5, 5.27, 38.22], [-4.32, 6.09, 36.53], [-4.62, 4.03, 35.69], [-5.2, 7.32, 34.01], [-5.49, 5.26, 33.18], [-4.32, 6.08, 31.48], [-4.61, 4.03, 30.66], [-3.42, 4.85, 28.83], [-5.49, 5.3, 28.34], [-6.96, 9.8, 39.01], [-7.26, 7.74, 38.22], [-6.08, 8.56, 36.53], [-6.38, 6.5, 35.69], [-6.96, 9.79, 34.01], [-7.25, 7.73, 33.18], [-6.08, 8.55, 31.49], [-6.37, 6.5, 30.67], [-5.2, 7.33, 28.89], [-7.26, 7.74, 28.33], [-1.68, 2.39, 39.01], [-1.98, 0.33, 38.22], [-0.81, 1.15, 36.53], [2.41, 8.97, 35.69], [-1.69, 2.38, 34.01], [-1.98, 0.33, 33.18], [-0.8, 1.15, 31.49], [2.42, 8.97, 30.67], [-6.96, 9.79, 28.9], [-1.98, 0.33, 28.31], [1.25, 8.15, 39.01], [0.95, 6.09, 38.22], [2.12, 6.91, 36.53], [-8.72, 4.85, 35.69], [1.24, 8.15, 34.01], [0.95, 6.09, 33.18], [2.12, 6.91, 31.49], [-8.71, 4.85, 30.67], [-7.54, 5.69, 28.93], [0.96, 6.12, 28.35]], "relaxed_positions_A": [[-4.4, 9.42, 7.07], [-4.4, 6.3, 7.76], [-6.16, 3.51, 8.01], [-6.16, 8.17, 8.47], [-4.4, 4.4, 9.75], [-4.4, 9.16, 10.15], [-6.15, 2.49, 10.29], [-6.15, 6.25, 10.46], [-4.39, 4.48, 12.5], [-4.39, 8.24, 12.6], [-6.15, 1.61, 12.87], [-6.15, 6.35, 13.2], [-4.39, 2.58, 14.58], [-4.39, 7.17, 14.94], [-6.15, 4.47, 15.19], [-6.15, 0.93, 15.67], [-4.39, 2.91, 17.39], [-4.39, 9.25, 17.86], [-6.15, 6.55, 18.11], [-6.15, 1.26, 18.47], [-4.39, 7.37, 19.86], [-4.39, 2.24, 20.18], [-6.15, 5.48, 20.45], [-6.15, 9.24, 20.55], [-4.4, 7.5, 22.58], [-4.39, 1.35, 22.73], [-6.17, 4.56, 22.86], [-6.16, 9.34, 23.34], [-4.44, 5.55, 24.53], [-4.4, 0.28, 25.09], [-6.17, 7.36, 25.3], [-6.27, 4.12, 25.81], [-0.88, 9.42, 7.07], [-0.88, 6.3, 7.76], [-2.64, 3.51, 8.01], [-2.64, 8.17, 8.47], [-0.88, 4.4, 9.75], [-0.88, 9.16, 10.15], [-2.63, 2.49, 10.29], [-2.64, 6.25, 10.46], [-0.88, 4.48, 12.5], [-0.88, 8.24, 12.6], [-2.64, 1.61, 12.87], [-2.64, 6.35, 13.2], [-0.88, 2.58, 14.58], [-0.88, 7.17, 14.94], [-2.64, 4.47, 15.19], [-2.64, 0.93, 15.67], [-0.88, 2.91, 17.39], [-0.88, 9.25, 17.86], [-2.64, 6.55, 18.11], [-2.64, 1.26, 18.47], [-0.88, 7.37, 19.86], [-0.88, 2.24, 20.18], [-2.64, 5.48, 20.45], [-2.64, 9.24, 20.55], [-0.88, 7.49, 22.6], [-0.88, 1.34, 22.73], [-2.65, 4.56, 22.9], [-2.64, 9.35, 23.33], [-0.93, 5.56, 24.58], [-0.88, 0.28, 25.1], [-2.66, 7.4, 25.28], [-2.8, 4.28, 25.96], [2.63, 9.42, 7.07], [-7.92, 6.3, 7.76], [0.88, 3.51, 8.01], [0.88, 8.17, 8.47], [-7.91, 4.4, 9.75], [2.64, 9.16, 10.15], [0.88, 2.49, 10.29], [0.88, 6.25, 10.46], [-7.91, 4.48, 12.5], [2.64, 8.24, 12.6], [-9.67, 1.61, 12.87], [0.88, 6.35, 13.2], [-7.91, 2.58, 14.58], [-7.91, 7.17, 14.94], [0.88, 4.47, 15.19], [-9.67, 0.93, 15.67], [-7.91, 2.91, 17.39], [2.64, 9.25, 17.86], [0.88, 6.55, 18.11], [-9.67, 1.26, 18.47], [-7.91, 7.37, 19.86], [-7.91, 2.24, 20.18], [0.88, 5.48, 20.45], [0.88, 9.24, 20.55], [2.63, 7.49, 22.6], [-7.92, 1.35, 22.74], [0.85, 4.57, 22.91], [0.88, 9.34, 23.35], [-7.95, 5.52, 24.56], [-7.92, 0.29, 25.09], [0.86, 7.38, 25.31], [0.75, 4.17, 25.93], [-3.43, 4.86, 39.13], [-3.73, 2.8, 38.34], [-2.56, 3.62, 36.65], [-2.85, 1.56, 35.81], [-3.44, 4.85, 34.13], [-3.73, 2.79, 33.3], [-2.56, 3.62, 31.61], [-2.85, 1.56, 30.79], [-1.68, 2.37, 29.05], [-3.73, 2.77, 28.47], [-4.02, 0.74, 39.13], [-0.8, 8.56, 38.34], [0.37, 9.38, 36.65], [0.08, 7.32, 35.81], [-4.02, 0.74, 34.13], [-0.8, 8.56, 33.3], [0.37, 9.38, 31.61], [0.08, 7.32, 30.8], [1.25, 8.15, 29.04], [-0.8, 8.55, 28.47], [-5.78, 3.21, 39.13], [-6.08, 1.15, 38.34], [-4.9, 1.97, 36.65], [-1.68, 9.79, 35.81], [-5.78, 3.21, 34.13], [-6.07, 1.15, 33.3], [-4.9, 1.97, 31.61], [-1.68, 9.79, 30.79], [-4.02, 0.73, 29.04], [-6.08, 1.14, 28.45], [-7.54, 5.68, 39.13], [-7.83, 3.62, 38.34], [-6.66, 4.44, 36.65], [-6.95, 2.38, 35.81], [-7.54, 5.67, 34.13], [-7.83, 3.62, 33.3], [-6.66, 4.44, 31.61], [-6.95, 2.38, 30.79], [-5.78, 3.2, 29.03], [-7.82, 3.61, 28.48], [-1.09, 6.5, 39.13], [-1.39, 4.44, 38.34], [-0.21, 5.26, 36.65], [-0.51, 3.21, 35.81], [-1.09, 6.5, 34.13], [-1.38, 4.44, 33.3], [-0.21, 5.26, 31.61], [-0.5, 3.2, 30.79], [0.67, 4.03, 28.96], [-1.36, 4.44, 28.51], [-2.85, 8.97, 39.13], [-3.15, 6.91, 38.34], [-1.97, 7.73, 36.65], [-2.27, 5.68, 35.81], [-2.85, 8.97, 34.13], [-3.14, 6.91, 33.3], [-1.97, 7.73, 31.62], [-2.26, 5.68, 30.79], [-1.09, 6.51, 29.06], [-3.14, 6.92, 28.48], [-8.12, 1.57, 39.13], [-4.9, 9.38, 38.34], [-7.24, 0.33, 36.65], [-4.02, 8.14, 35.81], [-8.12, 1.56, 34.13], [-4.9, 9.38, 33.3], [-7.24, 0.33, 31.61], [-4.02, 8.14, 30.79], [-2.85, 8.97, 29.05], [-4.9, 9.38, 28.46], [0.67, 4.03, 39.13], [0.37, 1.98, 38.34], [-9.0, 2.8, 36.65], [-9.3, 0.74, 35.81], [0.67, 4.03, 34.13], [0.37, 1.97, 33.3], [-9.0, 2.8, 31.61], [-9.29, 0.74, 30.79], [-8.12, 1.56, 29.04], [0.37, 1.95, 28.46], [-5.19, 7.33, 39.13], [-5.49, 5.27, 38.34], [-4.31, 6.09, 36.65], [-4.61, 4.03, 35.81], [-5.19, 7.32, 34.13], [-5.49, 5.26, 33.3], [-4.31, 6.08, 31.61], [-4.6, 4.03, 30.78], [-3.42, 4.85, 29.0], [-5.48, 5.29, 28.49], [-6.95, 9.8, 39.13], [-7.25, 7.74, 38.34], [-6.07, 8.56, 36.65], [-6.37, 6.5, 35.81], [-6.95, 9.79, 34.13], [-7.24, 7.73, 33.3], [-6.07, 8.56, 31.61], [-6.37, 6.5, 30.8], [-5.19, 7.32, 29.04], [-7.25, 7.73, 28.48], [-1.68, 2.39, 39.13], [-1.97, 0.33, 38.34], [-0.8, 1.15, 36.65], [2.42, 8.97, 35.81], [-1.68, 2.38, 34.13], [-1.97, 0.32, 33.3], [-0.8, 1.15, 31.61], [2.42, 8.97, 30.79], [-6.95, 9.79, 29.04], [-1.98, 0.33, 28.45], [1.25, 8.15, 39.13], [0.96, 6.09, 38.34], [2.13, 6.91, 36.65], [-8.71, 4.85, 35.81], [1.25, 8.14, 34.13], [0.96, 6.09, 33.3], [2.13, 6.91, 31.62], [-8.71, 4.85, 30.79], [-7.53, 5.68, 29.06], [0.96, 6.11, 28.5]], "largest_force_eV_per_A": 0.101}, "run_times": ["structure search with the learned potential PET-MAD and D3 (216 atoms): 301 s on 16 vCPUs (AMD EPYC).", "r²SCAN+rVV10 relaxation of a slab in our DFT code, 3 runs (96 to 216 atoms): 121 to 1,975 s each on 16 vCPUs (AMD EPYC).", "r²SCAN+rVV10 single point of a slab in our DFT code (216 atoms): 460 s on 60 vCPUs (Intel Xeon).", "r²SCAN+rVV10 single point of a slab in our DFT code, 2 runs (96 to 120 atoms): 127 to 186 s each on 16 vCPUs (AMD EPYC)."]}